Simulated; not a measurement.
{"formula": "LuVO4", "space_group": "I4_1/a", "property": "pair of antisites", "of": {"defect": "Lu and V on each other's sites", "charge": 0}, "method": {"name": "r²SCAN supercell, relaxed in a fixed cell", "program": "dft", "known_error": "It wasn't checked against measurement; in seven tests a larger cell changed it by up to 0.34 eV, and may change it by more where the two atoms aren't neighbours or leave their sites."}, "notes": ["Two nearby atoms of unlike elements, from among Lu and V, were exchanged in a supercell of 108 atoms that repeats every 11.0 Å, and all atoms were relaxed in the fixed cell.", "Only the neutral defect was calculated, though in a crystal with a gap a charged one may cost less.", "The remaining notes are on the crystal's structure and ground state.", "A real form can lie above another if it is made at high pressure or temperature. DFT can also misrank two forms, as r²SCAN puts rutile above anatase, and hcp Co above bcc.", "In our tests on thirteen oxides of pentavalent V, the gap in r²SCAN was from 13% narrower than the measured one to 30% wider, and more often wider."], "structure": {"origin_choice": 2, "cell": {"a": 4.97, "c": 10.992}, "sites": [["Lu", "4a", 0, 0.25, 0.125], ["V", "4b", 0, 0.25, 0.625], ["O", "16f", 0.1502, 0.006, 0.2938]], "relaxed_in": "r²SCAN", "starting_structure": "a calculated one from the Materials Project"}, "values": {"energy_to_exchange_two_nearby_atoms_eV": 4.97}, "ground_state": {"method": "r²SCAN", "program": "dft", "energy_above_hull_meV_per_atom": 21, "magnetic_order": "none"}, "notes_on_the_results": {"notes": ["The cheapest pair is Lu–V (3.51 Å), whose exchange takes 4.97 eV.", "The mean distance to the atoms that were nearest to each site goes from 2.32 to 2.17 Å with V on Lu's site (8 O, which end at 1.66 to 2.93 Å) and from 1.72 to 2.12 Å with Lu on V's site (4 O, which end at 2.05 to 2.28 Å). The distances that shorten by 0.4 Å or more, to under 3.6 Å, are 1 O–V from 2.30 to 1.66 Å, 1 O–V from 2.30 to 1.79 Å, 1 O–V from 3.88 to 3.44 Å, 1 O–O from 3.49 to 2.66 Å, 3 O–O from 3.49 to 2.81 Å and 1 O–O from 4.24 to 2.84 Å. One O atom moves by 1.0 Å.", "The crystal's gap in r²SCAN is 2.94 eV, and the swap leaves 4.0 electrons in it, about 0.5 eV above the valence band, and 2.0 empty states in it, about 2.0 eV above the valence band, and 4.0 empty states in it, about 2.4 eV above the valence band. Further empty levels lie down to about 0.2 eV under the conduction band, and further filled levels lie up to about 0.3 eV above the valence band.", "A learned potential (PET-OMat) gave DFT its first guesses. It also pushed the atoms around this pair to look for other minima, and the lowest that it reached in that way led DFT to the form that counts. Also relaxed: Lu–V (3.51 Å) from its first guess, 0.30 eV higher; Lu–V (3.70 Å) from a pushed guess, 0.67 eV higher; Lu–V (3.70 Å) from its first guess, 0.75 eV higher.", "The remaining notes are on the crystal's structure and ground state.", "The crystal lies 21 meV per atom above another structure of this formula, a measured one (COD 9013518) in space group I4_1/amd."]}, "run_times": {"this_property": ["The learned potential PET-OMat, relaxations of a supercell with an antisite pair (108 atoms, 2 defect positions): 2.4 min on 16 vCPUs (AMD EPYC).", "r²SCAN relaxation in a fixed cell, 5 runs (108 atoms, 4 k-points): from 50 s (5 steps) to 98 s (8 steps) on 16 vCPUs (AMD EPYC), summing to 6.1 min.", "r²SCAN single point, 9 runs (108 atoms): from 52 s (4 k-points, spin-polarised) to 2.9 min (3×3×3 k-mesh) on 16 vCPUs (AMD EPYC), summing to 11 min.", "r²SCAN single point, 2 runs (12 atoms): 6 s (36 k-points) and 11 s (243 k-points) on 4 vCPUs (AMD EPYC).", "Together these used 5.2 vCPU-hours.", "Its runs, timed or not, include those on the perfect crystal."]}}